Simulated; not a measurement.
{"formula": "Ba(OH)Br", "space_group": "P6_3mc", "property": "relaxed structure and formation energy", "method": {"name": "r²SCAN", "program": "dft", "known_error": "On oxides and halides in our tests, it missed measured formation enthalpies by 0.07 eV per atom and volumes by 1% on average. Its competing phases and elements may have used any of our builds. Put on one zero, their energies agreed within 0.13 meV per atom in nine of ten, but about one magnetic run in fifty ended in another state."}, "notes": ["A learned potential took the relaxation's first steps, and DFT finished it. No distortion of lower symmetry was looked for, except any that an order of spins or orbitals brings, so the crystal may be unstable against one.", "The hull is built from a list of measured and predicted phases of these elements, in the same method. Most of those were relaxed by a learned potential and then loosely by DFT, which in a few left the potential's cell as it was.", "The formation energy leaves out zero-point energy, which matters with so much hydrogen.", "The formation energy is relative to bcc Ba, O₂ molecules, H₂ molecules and solid Br₂.", "The gap in r²SCAN is typically 20 to 30% too narrow, by our tests."], "structure": {"cell": {"a": 4.477, "c": 10.965}, "sites": [["Ba", "2b", "1/3", "2/3", 0], ["O", "2a", 0, 0, 0.0598], ["H", "2a", 0, 0, 0.148], ["Br", "2b", "1/3", "2/3", 0.3047]], "relaxed_in": "r²SCAN", "before_relaxation": {"source": "a calculated one from the Open Quantum Materials Database", "space_group": "P6_3mc", "cell": {"a": 4.461, "c": 10.94}, "sites": [["Ba", "2b", "1/3", "2/3", 0], ["O", "2a", 0, 0, 0.0647], ["H", "2a", 0, 0, 0.1542], ["Br", "2b", "1/3", "2/3", 0.3041]]}}, "values": {"formation_energy_eV_per_atom": -2.198, "energy_above_hull_meV_per_atom": 18, "cohesive_energy_eV_per_atom": 4.33, "band_gap_eV": 5.15, "gap_is_direct": true, "least_direct_gap_eV": 5.15, "density_g_per_cm3": 4.09, "volume_Å3_per_atom": 23.79, "magnetic_order": "none", "dimensions_of_bonding": 3, "is_polar": true, "nearest_neighbours_Å": {"O–H": 0.97, "Ba–O": 2.67, "H–Br": 3.1}, "neighbours": {"Ba": "3 O at 2.67 Å and 4 Br (1 at 3.34 and 3 at 3.36 Å)", "O": "1 H at 0.97 Å and 3 Ba at 2.67 Å", "H": "1 O at 0.97 Å, facing 3 Br at 3.10 Å (O–H···Br 124°, beyond van der Waals contact)", "Br": "3 H at 3.10 Å (bonded to other atoms) and 4 Ba (1 at 3.34 and 3 at 3.36 Å)"}, "lowest_mixture_of_other_formulas": [{"formula": "Ba4OBr6", "space_group": "P6_3mc", "share_of_atoms": 0.423, "formation_energy_eV_per_atom": -2.667, "structure_is_from": "the Materials Project"}, {"formula": "Ba(OH)2", "space_group": "P2_1/c", "share_of_atoms": 0.385, "formation_energy_eV_per_atom": -1.939, "structure_is_from": "the Materials Project"}, {"formula": "Ba(OH)Br·2H2O", "space_group": "P4/nmm", "share_of_atoms": 0.192, "formation_energy_eV_per_atom": -1.531, "structure_is_from": "the Materials Project"}], "energy_above_that_mixture_meV_per_atom": -29}, "notes_on_the_results": {"notes": ["Through its 3 O and 4 Br, Ba shares edges with 6 Ba, and corners with 6 Ba.", "The crystal lies 18 meV per atom above another structure of this formula, one from the Materials Project in space group Pnma. That structure has a formation energy of −2.215 eV per atom and 21.9 Å³ per atom, and is listed with 16 atoms in its primitive cell. On its own mesh of k-points, that structure's gap is 5.1 eV in r²SCAN. The Materials Project or the COD lists a sample in that space group.", "No moments survive from a start with parallel spins.", "The band gap is direct, at Γ."]}, "run_times": {"relaxation_and_ground_state": ["The learned potential PET-MAD, first guess at the structure, which DFT may not use (8 atoms): 16 s on 4 vCPUs (AMD EPYC).", "r²SCAN single point, 2 runs (8 atoms): 9 s (75 k-points, spin-polarised) and 12 s (324 k-points) on 4 vCPUs (Intel Xeon).", "r²SCAN relaxation (8 atoms, 75 k-points, 3 steps): 8 s on 4 vCPUs (Intel Xeon).", "r²SCAN single point with band energies, 2 runs (8 atoms, 75 k-points): 8 s (bands at 15 k-points) and 14 s (bands at 45 k-points) on 4 vCPUs (Intel Xeon).", "Together these used 4.5 vCPU-minutes."]}}